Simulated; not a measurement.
{"subject": "Diffusion of P in place of Si, with one Si vacancy, along the coincidence interface of Si-terminated NiSi2(111) with Ti-terminated TiN(111)", "series": ["Vacancies, alone or with a guest, diffusing along the coincidence interface of Si-terminated NiSi2(111) with Ti-terminated TiN(111), in which the moving element changes", "Diffusion of P in place of Si, with one Si vacancy, along interfaces of NiSi2 (fluorite), in which the liner or cap changes"], "method": "Plane-wave PAW r²SCAN, at a cutoff of 510 eV, with no spin–orbit coupling, zero-point energy, tunnelling or entropy. The periodic cell has 189 sites and one defect, 10.1 Å from its images. Its size is fixed, as are the atoms at its second interface, 16.0 Å away through the NiSi2 and 9.5 Å on the other side. The perfect crystal's cell has 96 sites, and meshes that are about as dense. A learned potential proposed the defect's forms and the hops between them, some of several atoms at once, from 4.5 Å into the NiSi2, where heights are negative, to 1.0 Å beyond the interface. The guest wasn't tried on the sites of the TiN or inside that, where it may lie lower. An optimiser of ours then relaxed on r²SCAN's forces the forms that might be lowest, and the forms and saddles of the lowest routes, aiming at 0.03 eV/Å, on 4 k-points and with a Gaussian smearing of 0.25 eV. Those runs had no spin. It passed by those of the host's hops that the potential, corrected by the case's DFT results, put about 0.3 eV or more under their route's top. Hops in which atoms pass from site to site in a ring round the cell, or that take an antisite about half its width from the rest of the defect, were left out. Each relaxed hop was traced from end to end, in steps that move no atom by more than about 1 Å, so a short one may have no points but its ends and its top. No frequencies were calculated. Each energy is a single point on 27 k-points, with a search for lower electronic states, extrapolated from a smearing of 0.15 eV. There the program solves a few k-points and interpolates to the rest, and the search's trials take a coarser mesh. The other methods are such single points on r²SCAN's deciding structures, on 27 k-points, scaled to their own volume of NiSi2: PBEsol (480 eV, lengths × 1.0007) and RPBE (480 eV, lengths × 1.0174). Lengths, charges and moments are r²SCAN's. A route is a chain of hops that carries P on without end, at least partly along the named direction, and its migration barrier is its highest point over that defect's lowest form. A guest and its vacancy or extra atom travel together, within about half the cell's width, so routes on which they part are left out. Of the host's atoms only Si was sent from site to site, so forms and routes with antisites weren't sought, though any that turned up count. They could raise or lower the barrier. Each migration barrier counts from the lowest state in its own cell, so where the interface binds the mover it can have a higher one than the crystal and still carry more.", "known_errors": "In random cases without a gap, a second search, twice as hard and on another potential, changed the easiest direction's value by 0.03 eV on average (2% of the mean value), and by over 0.1 eV in 4 of 32, and the other direction's by 0.02 eV on average (1% of the mean value), and by over 0.1 eV in 3 of 32. In tests, mostly of metals' grain boundaries, a new search in a cell of about twice the area changed the easiest direction's value by 0.15 eV on average (8% of the mean value), and by over 0.1 eV in 7 of 12, and the other direction's by 0.13 eV on average (6% of the mean value), and by over 0.1 eV in 3 of 11. One ordered boundary or interface at 0 K isn't a real one, which is more disordered and has many routes. ", "lab_check": "This sort missed its lab check, of activation energies along wires' interfaces. Differences between liners or caps were off by 0.39 eV, or 128% of their measured size. Real liners and caps are often amorphous, and ours are crystals.", "clean_interface": {"method": "r²SCAN", "surface_cells_of_wire_and_partner": [7, 12], "angle_between_their_shortest_lattice_vectors_deg": 10.9, "wire_strain_percent": 0, "partner_principal_strains_percent": [-2.8, -2.8], "wire_thickness_A": 16.0, "partner_thickness_A": 9.5, "wire_atoms_in_a_full_layer": 21, "wire_atoms_added_at_the_interface": 0, "wires_outer_layers": [{"atoms": 21, "spacing_from_the_partners_first_layer_A": 2.79}], "pairs_across_the_interface": {"Ni-N": {"shortest_A": 3.99}, "Ni-Ti": {"shortest_A": 2.99, "within_3.41_A": {"pairs_per_nm2": 13.7, "mean_A": 3.09}}, "Si-N": {"shortest_A": 3.36}, "Si-Ti": {"shortest_A": 2.43, "within_3.25_A": {"pairs_per_nm2": 27.3, "mean_A": 2.75}}}, "a_layer_of_the_wire": "It has 3 planes, over which its values are means. The outermost plane is 2.09 Å from the partner's first layer.", "work_of_separation_J_m2": 3.46, "work_of_adhesion_against_a_perfect_face_J_m2": 3.46, "work_of_parting_one_layer_within_the_wire_J_m2": 2.17, "found_by": "learned potentials' searches over translations and the number of the wire's formula units, with the lowest forms relaxed in r²SCAN. The orientation and termination were chosen, and the interface was kept sharp."}, "doubts": ["Some of these results are doubtful; see the notes after them."], "in_the_perfect_crystal": [{"defect": "P in place of Si, with one Si vacancy", "searched": {"PET-MAD": {"starts": 97, "forms": 5, "paths": 5}, "r²SCAN": {"forms": 2, "paths": 2}}, "forms": [{"form": "A", "P": {"neighbours_A": {"Ni": [2.3, 2.3, 2.37, 2.37], "Si": [2.72, 2.72, 2.72, 2.72, 2.87]}, "next_atom_beyond_those_A": 3.66, "Voronoi_volume_A3": 15.6, "from_the_nearest_Si_site_A": 0.12, "Bader_charge_e": -0.34}, "emptiest_Si_site_before_it_was_emptied": {"neighbours_A": {"Ni": [2.33, 2.33, 2.33, 2.33], "Si": [2.69, 2.69, 2.69, 2.69, 2.69, 2.69]}, "next_atom_beyond_those_A": 3.81, "Voronoi_volume_A3": 14.0}, "nearest_atom_to_that_site_now_A": 2.42, "P_to_that_A": 2.57, "over_the_lowest_form_eV": {"r²SCAN": 0.0}}, {"form": "B", "P": {"neighbours_A": {"Ni": [2.28, 2.34, 2.34, 2.35], "Si": [2.72, 2.72, 2.73, 2.74, 2.74, 2.74]}, "next_atom_beyond_those_A": 3.78, "Voronoi_volume_A3": 14.3, "from_the_nearest_Si_site_A": 0.01, "Bader_charge_e": -0.34}, "emptiest_Si_site_before_it_was_emptied": {"neighbours_A": {"Ni": [2.33, 2.33, 2.33, 2.33], "Si": [2.69, 2.69, 2.69, 2.69, 2.69, 2.69]}, "next_atom_beyond_those_A": 3.81, "Voronoi_volume_A3": 14.0}, "nearest_atom_to_that_site_now_A": 2.43, "P_to_that_A": 3.8, "over_the_lowest_form_eV": {"r²SCAN": 0.25}}], "main_hops": [{"hop": 1, "between_forms": ["A", "A"], "atoms_that_move_A": [["P", 2.45]], "P_at_the_top": {"neighbours_A": {"Ni": [2.18, 2.18]}, "next_atom_beyond_those_A": 2.54, "Voronoi_volume_A3": 16.2, "Bader_charge_e": -0.46}, "top_over_its_two_ends_eV": {"r²SCAN": [1.11, 1.11]}, "top_over_the_lowest_form_eV": {"r²SCAN": 1.11}}, {"hop": 2, "between_forms": ["A", "B"], "atoms_that_move_A": [["Si", 2.5]], "Si_at_the_top": {"neighbours_A": {"Ni": [2.13, 2.14]}, "next_atom_beyond_those_A": 2.77, "Voronoi_volume_A3": 17.4, "Bader_charge_e": 0.65}, "top_over_its_two_ends_eV": {"r²SCAN": [1.47, 1.22]}, "top_over_the_lowest_form_eV": {"r²SCAN": 1.47}}], "lowest_route_in_any_direction": {"hops_in_a_repeat": 6, "repeat_A": 3.8, "highest_hop": 2, "migration_barrier_eV": {"r²SCAN": 1.47, "PBEsol": 1.32, "RPBE": 1.28}}}], "at_the_interface": [{"defect": "P in place of Si, with one Si vacancy", "searched": {"PET-MAD": {"starts": 542, "forms": 255, "paths": 447}, "r²SCAN": {"forms": 28, "paths": 18, "further_tops_looked_at": 14}}, "forms": [{"form": "A", "P": {"height_A": -1.0, "neighbours_A": {"Ni": [2.25, 2.29, 2.29], "Si": [2.51, 2.65], "Ti": [2.54, 2.58, 2.84]}, "next_atom_beyond_those_A": 3.5, "Voronoi_volume_A3": 14.6, "from_the_nearest_Si_site_A": 0.23, "Bader_charge_e": -0.94}, "emptiest_Si_site_before_it_was_emptied": {"height_A": -2.66, "neighbours_A": {"Ni": [2.26, 2.32, 2.32, 2.42], "Si": [2.48, 2.59, 2.67, 2.74, 2.74, 2.74]}, "next_atom_beyond_those_A": 3.74, "Voronoi_volume_A3": 13.6}, "nearest_atom_to_that_site_now_A": 1.62, "P_to_that_A": 4.22, "host_atoms_well_off_their_sites": 1, "over_the_lowest_form_eV": {"r²SCAN": 0.0}}, {"form": "B", "P": {"height_A": -0.99, "neighbours_A": {"Ni": [2.19, 2.22, 2.27], "Ti": [2.39, 2.66, 2.82], "Si": [2.68, 2.72, 2.79]}, "next_atom_beyond_those_A": 3.24, "Voronoi_volume_A3": 13.1, "from_the_nearest_Si_site_A": 0.37, "Bader_charge_e": -0.94}, "emptiest_Si_site_before_it_was_emptied": {"height_A": -1.05, "neighbours_A": {"Ni": [2.21, 2.37, 2.51], "Ti": [2.43, 2.8], "Si": [2.48, 2.48, 2.71]}, "next_atom_beyond_those_A": 3.17, "Voronoi_volume_A3": 14.3}, "nearest_atom_to_that_site_now_A": 1.87, "P_to_that_A": 3.63, "over_the_lowest_form_eV": {"r²SCAN": 0.71}}, {"form": "C", "P": {"height_A": -0.72, "neighbours_A": {"Ni": [2.21, 2.24], "Si": [2.31, 2.68], "Ti": [2.33, 2.52, 2.52]}, "next_atom_beyond_those_A": 3.07, "Voronoi_volume_A3": 13.6, "from_the_nearest_Si_site_A": 0.66, "Bader_charge_e": -1.26}, "emptiest_Si_site_before_it_was_emptied": {"height_A": -1.06, "neighbours_A": {"Ni": [2.3, 2.31, 2.32], "Ti": [2.52, 2.64], "Si": [2.6, 2.67, 2.74]}, "next_atom_beyond_those_A": 3.11, "Voronoi_volume_A3": 14.0}, "nearest_atom_to_that_site_now_A": 2.03, "P_to_that_A": 3.1, "over_the_lowest_form_eV": {"r²SCAN": 1.16}}], "main_hops": [{"hop": 1, "between_forms": ["one that isn't listed", "one that isn't listed"], "atoms_that_move_A": [["Ni", 2.48], ["Si", 1.19]], "Ni_at_the_top": {"height_A": -2.74, "neighbours_A": {"P": [2.12], "Si": [2.25, 2.29, 2.48], "Ni": [2.4, 2.52]}, "next_atom_beyond_those_A": 2.87, "Voronoi_volume_A3": 14.1, "Bader_charge_e": -0.18}, "top_over_the_lowest_form_eV": {"r²SCAN": 2.0}}, {"hop": 2, "between_forms": ["B", "C"], "atoms_that_move_A": [["P", 3.1]], "P_at_the_top": {"height_A": -0.7, "neighbours_A": {"Ni": [2.17, 2.33], "Ti": [2.21, 2.65, 2.7], "Si": [2.21, 2.54]}, "next_atom_beyond_those_A": 3.04, "Voronoi_volume_A3": 13.8, "Bader_charge_e": -1.35}, "top_over_its_two_ends_eV": {"r²SCAN": [1.4, 0.95]}, "top_over_the_lowest_form_eV": {"r²SCAN": 2.11}}], "lowest_route_along_[-101]": {"hops_in_a_repeat": 31, "repeat_A": {"[-101]": 1.9, "[1-21]": 9.89}, "highest_hop": 2, "migration_barrier_eV": {"r²SCAN": 2.11, "PBEsol": 1.99, "RPBE": 1.78}}, "lowest_route_along_[1-21]": {"hops_in_a_repeat": 31, "repeat_A": {"[-101]": 1.9, "[1-21]": 9.89}, "highest_hop": 2, "migration_barrier_eV": {"r²SCAN": 2.11, "PBEsol": 1.99, "RPBE": 1.78}}}], "result": {"in the perfect crystal": {"migration_barrier_eV": {"r²SCAN": 1.47, "PBEsol": 1.32, "RPBE": 1.28}}, "along [-101]": {"migration_barrier_eV": {"r²SCAN": 2.11, "PBEsol": 1.99, "RPBE": 1.78}}, "along [1-21]": {"migration_barrier_eV": {"r²SCAN": 2.11, "PBEsol": 1.99, "RPBE": 1.78}}, "segregation_energy_eV_negative_if_bound": {"r²SCAN": -0.67, "PBEsol": -0.65, "RPBE": -0.65}, "easiest_top_over_the_lowest_state_in_the_perfect_crystal_eV": {"r²SCAN": 1.44, "PBEsol": 1.34, "RPBE": 1.14}, "easiest_direction_less_the_perfect_crystal_eV": {"r²SCAN": 0.64, "PBEsol": 0.66, "RPBE": 0.5}, "agreement": "The methods agree on the sign. In r²SCAN, PBEsol and RPBE the migration barrier is higher along the interface. They span 0.16 eV, or 24% of the largest.", "with_the_segregation_energy_counted": {"about": "That difference plus the segregation energy is the change in the activation energy of the flux that this defect carries, while it's dilute and in equilibrium with the perfect crystal. A strongly bound one soon fills its sites, and then gains less. Another defect may carry more.", "easiest_direction_less_the_perfect_crystal_eV": {"r²SCAN": -0.03, "PBEsol": 0.01, "RPBE": -0.14}, "agreement": "In RPBE that flux has a lower activation energy along the interface. In r²SCAN and PBEsol the difference is within 0.05 eV of zero. They span 0.15 eV, or 107% of the largest."}, "log10_rates": {"about": "The common logarithm of (kT/h) exp(−E/kT), per second, with that migration barrier as E. The prefactor is assumed, and entropies and correlation are left out, so it may be off by a few powers of ten. It's for a defect that is already there.", "at_100_C": {"easiest direction": {"r²SCAN": -15.6, "PBEsol": -14.0, "RPBE": -11.2, "spread": 4.4}, "perfect crystal": {"r²SCAN": -7.0, "PBEsol": -4.9, "RPBE": -4.4, "spread": 2.6}}, "at_400_C": {"easiest direction": {"r²SCAN": -2.7, "PBEsol": -1.8, "RPBE": -0.2, "spread": 2.5}, "perfect crystal": {"r²SCAN": 2.1, "PBEsol": 3.3, "RPBE": 3.6, "spread": 1.5}}}}, "structures": {"of": "P in place of Si, with one Si vacancy, at the interface, relaxed in r²SCAN", "cell_A": [[9.52, 3.2978, 0.0], [-7.616, 6.5957, 0.0], [0.0, 0.0, 25.4852]], "interface_at_z_A": 12.74, "symbols": "Ni Ni Ni Ni Ni Ni Ni N N N N N N N N N N N N Ti Ti Ti Ti Ti Ti Ti Ti Ti Ti Ti Ti Si Si Si Si Si Si Si Si Si Si Si Si Si Si Ni Ni Ni Ni Ni Ni Ni Ni Ni Ni Ni Ni Ni Ni Ni Ni Ni Ni Ni Ni Ni Ni Ni Ni Ni Ni Ni Ni Ti Ti Ti Ti Ti Ti Ti Ti Ti Ti Ti Ti N N N N N N N N N N N N Ti Ti Ti Ti Ti Ti Ti Ti Ti Ti Ti Ti N N N N N N N N N N N N Ti Ti Ti Ti Ti Ti Ti Ti Ti Ti Ti Ti Si Si Si Si Si Si Si Si Si Si Si Si Si Si Si Si Si Si Si Si Si Si Si Si Si Si Si Si Si Si Si Si Si Si Si Si Si Si Si Si Si Si Si Si Si Si Si Si Si Si Si Si Si Si P", "lowest_form_A": [[-0.62, 7.78, 24.16], [5.04, 4.51, 23.9], [3.16, 7.72, 24.16], [-0.69, 1.12, 23.9], [-2.49, 4.45, 23.9], [3.16, 1.16, 23.7], [1.22, 4.47, 24.16], [-0.64, 4.45, 20.0], [3.16, 1.16, 19.83], [2.24, 3.92, 19.96], [1.26, 6.66, 20.04], [-1.6, 7.17, 19.96], [5.09, 3.35, 19.92], [4.12, 6.12, 20.0], [7.91, 2.81, 20.0], [-2.55, 2.26, 19.97], [-3.52, 4.99, 19.92], [-6.39, 5.58, 19.96], [0.3, 1.74, 19.92], [-0.97, 2.77, 21.22], [-4.78, 6.15, 20.97], [1.93, 2.24, 20.97], [0.98, 4.98, 21.21], [-1.94, 5.49, 21.11], [4.71, 1.68, 20.97], [3.86, 4.47, 21.11], [-0.06, 7.73, 21.21], [6.62, 3.93, 21.22], [-3.79, 3.37, 21.22], [2.85, 7.26, 21.21], [-0.06, 0.11, 21.11], [1.29, 8.69, 23.22], [-2.55, 2.26, 23.27], [-4.46, 5.4, 23.24], [1.12, 2.34, 23.24], [-0.52, 5.67, 23.22], [5.2, 2.33, 23.24], [3.0, 5.61, 23.22], [6.96, 3.38, 24.75], [5.09, 6.66, 24.75], [-6.36, 6.67, 24.65], [-0.66, 3.34, 24.75], [-2.57, 6.65, 24.65], [3.17, 3.35, 24.65], [1.26, 6.66, 24.87], [1.3, 6.68, 1.72], [7.0, 3.41, 1.62], [5.14, 6.67, 1.61], [-6.31, 6.72, 1.57], [-0.63, 3.35, 1.61], [-2.55, 6.66, 1.56], [3.24, 3.36, 1.57], [3.26, 5.58, 4.73], [1.35, 8.92, 4.72], [-2.46, 2.32, 4.77], [-4.39, 5.59, 4.73], [1.36, 2.33, 4.71], [-0.57, 5.59, 4.71], [5.18, 2.26, 4.71], [5.18, 4.46, 7.76], [3.27, 7.79, 7.86], [-0.48, 1.23, 7.78], [-2.4, 4.57, 7.84], [3.3, 1.22, 7.8], [1.38, 4.54, 7.86], [-0.49, 7.79, 7.87], [7.25, 3.52, 10.83], [5.28, 6.69, 10.68], [-6.07, 6.58, 11.34], [-0.51, 3.57, 11.05], [-2.39, 6.9, 11.17], [3.36, 3.53, 11.03], [1.44, 6.73, 11.03], [-4.81, 6.14, 13.87], [-0.98, 2.8, 13.79], [-1.94, 5.55, 13.77], [4.73, 1.66, 13.85], [1.85, 2.23, 13.66], [0.92, 5.02, 13.69], [-0.02, 7.72, 13.7], [3.78, 4.41, 13.8], [2.77, 7.22, 13.73], [-0.02, 0.06, 13.87], [6.67, 3.87, 13.74], [-3.88, 3.36, 13.7], [-3.2, 6.62, 14.98], [0.62, 3.37, 14.9], [-0.33, 6.08, 14.95], [6.34, 2.24, 14.96], [3.45, 2.78, 14.93], [2.51, 5.56, 14.92], [1.53, 8.28, 14.98], [5.38, 4.99, 14.9], [-5.14, 4.45, 14.93], [1.55, 0.64, 14.99], [-1.3, 1.16, 14.97], [-2.28, 3.89, 14.92], [-3.52, 4.98, 16.17], [0.29, 1.72, 16.18], [-0.66, 4.44, 16.16], [-1.61, 7.19, 16.18], [3.14, 1.17, 16.18], [2.19, 3.91, 16.14], [1.25, 6.64, 16.18], [5.06, 3.36, 16.17], [4.1, 6.11, 16.15], [-6.38, 5.54, 16.19], [7.89, 2.8, 16.19], [-2.58, 2.26, 16.17], [-1.91, 5.53, 17.44], [1.87, 2.28, 17.43], [0.94, 5.01, 17.45], [-0.02, 7.74, 17.46], [4.76, 1.71, 17.43], [3.79, 4.47, 17.43], [2.82, 7.2, 17.46], [6.64, 3.91, 17.45], [-3.83, 3.35, 17.45], [-4.79, 6.09, 17.44], [-0.04, 0.06, 17.45], [-0.98, 2.81, 17.45], [-2.24, 3.91, 18.74], [1.55, 0.6, 18.68], [0.6, 3.38, 18.73], [-0.32, 6.1, 18.76], [-3.18, 6.64, 18.68], [3.48, 2.82, 18.67], [2.52, 5.56, 18.76], [6.36, 2.26, 18.73], [5.37, 5.01, 18.74], [-5.11, 4.43, 18.73], [1.56, 8.29, 18.77], [-1.29, 1.16, 18.74], [3.19, 7.77, 0.91], [-0.61, 1.17, 0.77], [-2.51, 4.47, 0.77], [3.2, 1.18, 0.66], [1.3, 4.48, 0.91], [-0.6, 7.77, 0.92], [5.1, 4.48, 0.77], [1.31, 8.9, 2.39], [-2.5, 2.29, 2.43], [-4.42, 5.58, 2.39], [1.32, 2.3, 2.37], [-0.62, 5.57, 2.39], [5.12, 2.26, 2.37], [3.23, 5.56, 2.39], [5.16, 6.69, 3.96], [-6.27, 6.72, 3.93], [-0.57, 3.39, 3.95], [-2.49, 6.67, 3.92], [3.27, 3.38, 3.92], [1.34, 6.7, 4.01], [7.05, 3.42, 3.96], [3.24, 7.79, 5.54], [-0.52, 1.22, 5.52], [-2.47, 4.53, 5.54], [3.26, 1.2, 5.52], [1.34, 4.51, 5.54], [-0.53, 7.79, 5.54], [5.16, 4.47, 5.48], [-2.39, 2.33, 7.11], [-4.36, 5.64, 7.11], [1.4, 2.32, 7.1], [-0.52, 5.61, 7.08], [5.2, 2.28, 7.08], [3.28, 5.58, 7.08], [1.41, 8.94, 7.11], [5.22, 6.69, 8.46], [-6.19, 6.8, 8.85], [-0.47, 3.36, 8.74], [-2.48, 6.8, 8.76], [3.27, 3.35, 8.72], [1.4, 6.7, 8.7], [7.17, 3.46, 8.58], [-2.34, 4.62, 10.14], [1.44, 4.49, 10.26], [-0.49, 7.88, 10.19], [5.24, 4.5, 10.06], [3.34, 7.86, 10.2], [-2.5, 2.36, 11.69], [-4.08, 5.32, 11.72], [-0.26, 1.41, 11.64], [-0.5, 5.74, 11.66], [5.41, 2.68, 11.72], [3.44, 5.72, 11.67], [1.38, 8.88, 11.67], [3.28, 1.36, 11.74]], "top_of_the_easiest_route_A": [[-0.62, 7.78, 24.16], [5.04, 4.51, 23.9], [3.16, 7.72, 24.16], [-0.69, 1.12, 23.9], [-2.49, 4.45, 23.9], [3.16, 1.16, 23.7], [1.22, 4.47, 24.16], [-0.64, 4.45, 20.0], [3.16, 1.16, 19.83], [2.24, 3.92, 19.96], [1.26, 6.66, 20.04], [-1.6, 7.17, 19.96], [5.09, 3.35, 19.92], [4.12, 6.12, 20.0], [7.91, 2.81, 20.0], [-2.55, 2.26, 19.97], [-3.52, 4.99, 19.92], [-6.39, 5.58, 19.96], [0.3, 1.74, 19.92], [-0.97, 2.77, 21.22], [-4.78, 6.15, 20.97], [1.93, 2.24, 20.97], [0.98, 4.98, 21.21], [-1.94, 5.49, 21.11], [4.71, 1.68, 20.97], [3.86, 4.47, 21.11], [-0.06, 7.73, 21.21], [6.62, 3.93, 21.22], [-3.79, 3.37, 21.22], [2.85, 7.26, 21.21], [-0.06, 0.11, 21.11], [1.29, 8.69, 23.22], [-2.55, 2.26, 23.27], [-4.46, 5.4, 23.24], [1.12, 2.34, 23.24], [-0.52, 5.67, 23.22], [5.2, 2.33, 23.24], [3.0, 5.61, 23.22], [6.96, 3.38, 24.75], [5.09, 6.66, 24.75], [-6.36, 6.67, 24.65], [-0.66, 3.34, 24.75], [-2.57, 6.65, 24.65], [3.17, 3.35, 24.65], [1.26, 6.66, 24.87], [1.21, 6.66, 1.71], [6.92, 3.39, 1.61], [5.05, 6.65, 1.6], [-6.4, 6.7, 1.56], [-0.72, 3.33, 1.61], [-2.64, 6.65, 1.56], [3.15, 3.34, 1.56], [3.08, 5.55, 4.7], [1.16, 8.87, 4.72], [-2.66, 2.27, 4.77], [-4.59, 5.56, 4.69], [1.19, 2.3, 4.71], [-0.76, 5.55, 4.7], [5.0, 2.25, 4.71], [4.87, 4.47, 7.84], [2.98, 7.75, 7.85], [-0.75, 1.16, 7.76], [-2.72, 4.51, 7.74], [3.04, 1.18, 7.81], [1.12, 4.5, 7.86], [-0.78, 7.73, 7.86], [6.8, 3.41, 10.68], [4.85, 6.64, 10.89], [-6.6, 6.63, 11.03], [-0.94, 3.3, 10.72], [-2.58, 6.74, 11.34], [2.9, 3.38, 11.15], [1.05, 6.7, 11.12], [-4.75, 6.1, 13.74], [-0.95, 2.86, 13.7], [-1.89, 5.61, 13.98], [4.72, 1.66, 13.9], [1.93, 2.29, 13.87], [1.0, 5.02, 13.67], [0.01, 7.73, 13.76], [3.82, 4.43, 13.77], [2.84, 7.21, 13.67], [0.03, 0.1, 13.78], [6.68, 3.86, 13.7], [-3.78, 3.35, 13.75], [-3.23, 6.63, 15.03], [0.62, 3.39, 14.96], [-0.26, 6.09, 14.96], [6.35, 2.24, 14.95], [3.51, 2.82, 14.99], [2.54, 5.57, 14.93], [1.58, 8.31, 14.92], [5.42, 4.99, 14.91], [-5.09, 4.45, 14.9], [1.6, 0.61, 14.95], [-1.27, 1.17, 14.9], [-2.22, 3.9, 15.0], [-3.52, 5.0, 16.2], [0.3, 1.71, 16.17], [-0.61, 4.45, 16.2], [-1.57, 7.21, 16.22], [3.16, 1.16, 16.2], [2.22, 3.92, 16.18], [1.27, 6.66, 16.17], [5.09, 3.37, 16.18], [4.13, 6.11, 16.14], [-6.36, 5.54, 16.15], [7.93, 2.81, 16.16], [-2.54, 2.25, 16.16], [-1.9, 5.54, 17.46], [1.88, 2.28, 17.44], [0.96, 5.02, 17.46], [0.01, 7.75, 17.46], [4.77, 1.72, 17.45], [3.81, 4.48, 17.44], [2.85, 7.21, 17.45], [6.67, 3.91, 17.45], [-3.81, 3.34, 17.46], [-4.78, 6.09, 17.44], [-0.02, 0.05, 17.44], [-0.96, 2.8, 17.46], [-2.23, 3.9, 18.74], [1.56, 0.6, 18.68], [0.61, 3.38, 18.73], [-0.31, 6.11, 18.77], [-3.17, 6.65, 18.68], [3.48, 2.83, 18.68], [2.52, 5.57, 18.76], [6.37, 2.26, 18.73], [5.38, 5.01, 18.74], [-5.1, 4.43, 18.73], [1.57, 8.3, 18.76], [-1.28, 1.16, 18.74], [3.11, 7.76, 0.91], [-0.69, 1.16, 0.76], [-2.58, 4.46, 0.76], [3.12, 1.16, 0.66], [1.21, 4.47, 0.91], [-0.69, 7.76, 0.91], [5.02, 4.47, 0.76], [1.2, 8.88, 2.39], [-2.61, 2.26, 2.42], [-4.53, 5.56, 2.36], [1.22, 2.28, 2.37], [-0.72, 5.55, 2.38], [5.02, 2.25, 2.37], [3.13, 5.54, 2.38], [4.99, 6.66, 3.94], [-6.45, 6.7, 3.92], [-0.74, 3.35, 3.95], [-2.66, 6.65, 3.92], [3.1, 3.35, 3.91], [1.17, 6.66, 3.99], [6.88, 3.38, 3.94], [3.05, 7.75, 5.52], [-0.72, 1.18, 5.48], [-2.68, 4.49, 5.47], [3.07, 1.17, 5.51], [1.15, 4.48, 5.53], [-0.74, 7.74, 5.53], [4.95, 4.44, 5.52], [-2.7, 2.27, 7.08], [-4.63, 5.6, 7.06], [1.16, 2.28, 7.08], [-0.79, 5.58, 7.06], [4.92, 2.26, 7.08], [3.0, 5.56, 7.06], [1.13, 8.85, 7.07], [4.87, 6.68, 8.6], [-6.41, 6.68, 8.73], [-0.82, 3.37, 8.5], [-2.76, 6.75, 8.86], [2.95, 3.29, 8.79], [1.1, 6.67, 8.77], [6.83, 3.36, 8.48], [-0.78, 1.13, 10.07], [-2.89, 4.53, 9.98], [2.99, 1.09, 11.7], [1.01, 4.5, 10.26], [-0.82, 7.72, 10.26], [4.8, 4.47, 10.15], [2.96, 7.79, 10.25], [-2.77, 2.15, 11.66], [0.79, 2.26, 11.68], [5.04, 2.56, 11.68], [2.95, 5.59, 11.65], [0.98, 8.95, 11.67], [-2.09, 4.57, 12.04]]}, "notes_on_the_results": {"doubts": ["For P in place of Si, with one Si vacancy, at the interface: its route along [-101] passes a form with an atom on another element's site, and such routes weren't sought systematically.", "For P in place of Si, with one Si vacancy, at the interface: its route along [1-21] passes a form with an atom on another element's site, and such routes weren't sought systematically."]}, "run_times": ["search for forms and paths on the learned potential PET-MAD (188 atoms): 11,364 s on 16 vCPUs (AMD EPYC).", "r²SCAN relaxations of forms, paths and saddles in the DFT code, 16 runs (188 atoms): 17 to 141 s each on one H100.", "force constants on the learned potential PET-MAD, from which DFT's optimiser starts, 14 runs (188 atoms): 69 to 421 s each on 8 vCPUs (AMD EPYC, Intel Xeon).", "search for forms and paths on the learned potential PET-MAD, 11 runs (95 to 188 atoms): 2 to 1,410 s each on 8 vCPUs (AMD EPYC, Intel Xeon).", "r²SCAN single point, with a search for lower electronic states, in the DFT code, 5 runs (188 atoms): 64 to 78 s each on one H100.", "PBEsol stresses of the perfect crystal, for its lattice, in the DFT code (3 atoms): 6 s on 16 vCPUs (AMD EPYC).", "PBEsol single point, with a search for lower electronic states, in the DFT code, 2 runs (188 atoms): 28 to 29 s each on one H100.", "RPBE stresses of the perfect crystal, for its lattice, in the DFT code (3 atoms): 6 s on 16 vCPUs (AMD EPYC).", "RPBE single point, with a search for lower electronic states, in the DFT code, 2 runs (188 atoms): 31 to 34 s each on one H100.", "r²SCAN single point, with a search for lower electronic states, in the DFT code (189 atoms): 58 s on one H200.", "PBEsol single point, with a search for lower electronic states, in the DFT code (189 atoms): 30 s on one H200.", "RPBE single point, with a search for lower electronic states, in the DFT code (189 atoms): 34 s on one H200.", "r²SCAN relaxations of forms, paths and saddles in the DFT code, 3 runs (95 atoms): 188 to 441 s each on 8 vCPUs (AMD EPYC 9755).", "r²SCAN single point, with a search for lower electronic states, in the DFT code, 5 runs (95 to 96 atoms): 501 to 774 s each on 8 vCPUs (AMD EPYC, AMD EPYC 9755).", "PBEsol single point, with a search for lower electronic states, in the DFT code, 3 runs (95 to 96 atoms): 255 to 266 s each on 8 vCPUs (AMD EPYC, AMD EPYC 9755).", "RPBE single point, with a search for lower electronic states, in the DFT code, 3 runs (95 to 96 atoms): 290 to 448 s each on 8 vCPUs (AMD EPYC, AMD EPYC 9755)."]}